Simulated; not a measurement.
{"property": "adsorption energy", "adsorbate": "GaEt3", "adsorbate_name": "triethylgallium", "adsorbate_formula": "C6H15Ga", "surface": "a free sheet of graphene", "series": ["Adsorption of GaEt3 on layered materials, changing the material"], "definition": "The energy of the slab with one adsorbate, less those of the relaxed clean slab and the free adsorbate, so that a negative one means binding. It has no zero-point, thermal or spin–orbit term.", "method": "Plane-wave PAW DFT, with a dipole correction and Gaussian smearing of 0.2 eV, extrapolated to none. r²SCAN+rVV10 relaxed the slabs at a cutoff of 570 eV with a shifted 3×3 mesh. rev-vdW-DF2 and RPBE-D3 are self-consistent single points on those structures, at 510 eV. D3 is the dftd3 library's, with zero damping for RPBE. The free adsorbate is in a box, at Γ with 0.01 eV of smearing, relaxed from a conformer that the learned potential OrbMol chose. The DFT code's cutoffs are the middle of a smooth edge, and its single points have its search for lower electronic states. The slab's runs have no spin.", "slab": "The sheet has the bulk crystal's lattice, and one atom is held so that it can't drift. Its cell has 50 C, and one adsorbate on one side, which is 0.77 per nm².", "search": "The learned potential PET-MAD with D3 and another learned potential proposed poses from 240 starts and 48 further moves. DFT took a few steps in 10 trials, and went on to relax 3. The search was for the whole molecule, and didn't look for its reactions, whose products may lie much lower. Starts were put in contact, so a barrier may lie between the gas and a structure here.", "known_errors": "Against 9 measured energies of hydrocarbons, N₂ and CO on graphite or graphene, r²SCAN+rVV10 passed our check. It missed them by 0.01 eV on average (3% of their mean), and changes between like cases by 0.02 eV (7%). The other methods' errors in the energies were 6% in rev-vdW-DF2 and 6% in RPBE-D3. None of those adsorbates had Ga, so this case counts as unchecked. In 76 adsorptions of molecules on silicon and, less often, its oxide and nitride, mostly weak ones, the mean differences from our values corrected to CCSD(T) were 8% (0.05 eV) for r²SCAN+rVV10, 10% for rev-vdW-DF2, 12% for ωB97M-V, 15% for RPBE-D3 and 17% for HSE06-D3. In 70 random cases, two searches that were at least as thorough as this one differed by over 0.05 eV in five (by up to 1.2 eV, or about 50%), and in a sixth only one of them found a minimum with the molecule whole. So a lower structure is missed in a few per cent or more. In 25 cases, 1.3 to 2 times the area moved the energy by 0.02 eV on average (1%), and 0.19 at most. In 27 cases on nine crystalline faces, a slab half as thick again moved it by 0.01 eV on average (1%) and 0.08 at most, but on rutile TiO₂(110) the thickness moved it by up to 0.3 eV (12%).", "adsorption_energy_eV": {"r²SCAN+rVV10": -0.69, "rev-vdW-DF2": -0.67, "RPBE-D3": -0.7}, "agreement": "The 3 functionals agree on the sign. They span 0.03 eV, or 4% of r²SCAN+rVV10's value.", "log10_of_the_desorption_rate_per_s": {"about": "Only an estimate, which takes the binding energy for the barrier. Its prefactor of 1e16 per second is assumed, and could be off by two or three powers of ten. Each 0.1 eV of error in the energy is about another, and r²SCAN+rVV10 mostly binds too strongly, so the true rate is probably higher, and may lie outside the range. A reaction may come first.", "150 °C": {"r²SCAN+rVV10": 8, "range_over_the_functionals": [8, 8]}, "300 °C": {"r²SCAN+rVV10": 10, "range_over_the_functionals": [10, 10]}}, "in_r²SCAN+rVV10": {"geometry": {"about": "A bond here is a distance within 0.4 Å of the sum of two covalent radii, or 0.3 Å with H.", "binding": "No atom of it is within bonding distance of the surface, and it has no ordinary hydrogen bond.", "pair_that_comes_nearest_to_a_bond_ang": {"adsorbate Ga to surface C": 3.4}, "height_of_its_lowest_Ga_over_the_outermost_C_ang": 3.42, "largest_move_in_the_slab_but_for_H_ang": {"C": 0.03}, "shortest_distance_to_its_periodic_images_ang": 5.83}, "parts_of_the_energy_eV": {"straining_the_slab": 0.0, "straining_the_adsorbate": 0.01, "between_its_periodic_images_without_the_slab": 0.0, "joining_the_two_in_those_shapes": -0.7}, "rVV10's_term_within_the_whole_eV": -0.45, "bader_charges_e": {"net_on_the_adsorbate's_atoms": -0.01}, "dipole_of_the_free_adsorbate_debye": 0.01, "work_function_clean_and_covered_eV": [4.27, 4.35], "other_relaxed_structures": [{"binding": "No atom of it is within bonding distance of the surface, and it has no ordinary hydrogen bond.", "energy_from_the_same_zero_eV": -0.64}], "structure": {"about": "In Å, from the slab's nearest atom, with z along the outward normal.", "cell_ang": [[12.274, 0.0, 0.0], [-6.137, 10.629, 0.0], [0.0, 0.0, 21.0]], "adsorbate": ["Ga -2.44 1.43 3.42", "C -1.92 -1.48 3.47", "C -1.22 -0.12 3.49", "H -1.21 -2.31 3.43", "H -2.54 -1.62 4.35", "H -2.58 -1.58 2.60", "H -0.50 -0.03 2.66", "H -0.61 -0.01 4.39", "C -5.23 2.41 3.45", "C -4.39 1.14 3.48", "H -4.99 3.03 2.58", "H -6.31 2.21 3.41", "H -5.05 3.03 4.33", "H -4.60 0.56 4.39", "H -4.67 0.47 2.65", "C -0.19 3.35 3.45", "C -1.72 3.26 3.48", "H 0.25 2.88 4.34", "H 0.23 2.83 2.59", "H 0.17 4.38 3.42", "H -2.16 3.83 2.66", "H -2.12 3.74 4.39"], "nearest_atoms_of_the_slab": ["C 0.00 0.00 0.00", "C -4.91 0.00 -0.01", "C -2.46 4.25 -0.01", "C -4.91 1.42 -0.01", "C -1.23 3.54 -0.01", "C -1.23 -0.71 0.00", "C -4.91 4.25 -0.01", "C 1.23 2.13 -0.01", "C 1.23 3.54 -0.01", "C -3.68 -2.13 0.00", "C -6.14 3.54 -0.01", "C -2.46 -2.83 0.00", "C -3.68 3.54 0.00", "C -3.68 -0.71 0.00", "C 0.00 1.42 0.00", "C 0.00 4.25 -0.01", "C -1.23 -2.13 0.01", "C -6.14 2.13 -0.01", "C -3.68 2.13 0.01", "C -2.46 0.00 0.01", "C -1.23 2.13 0.01", "C -2.46 5.67 0.00", "C 1.23 -0.71 0.00", "C -6.14 -0.71 0.00", "C -2.46 1.42 0.02", "C 0.00 5.67 0.00", "C -7.36 1.42 -0.01", "C 0.00 -2.83 0.01"]}}, "orbital_levels_from_the_vacuum_eV": {"about": "An empty level within 1.2 eV of the vacuum is left out.", "r²SCAN+rVV10": {"free_adsorbate": {"highest_filled": -5.84}}}, "runs_below": "They are those on the slab with its adsorbate, and any that ran out of memory. The references' had like inputs, and are left out with their warnings. The first steps were stopped after six on purpose, which the DFT code can call a failure.", "run_times": ["relaxations with a learned potential, and not DFT (72 atoms): 32 s on one shared H100.", "search for poses with the learned potential PET-MAD-S 1.6.0 and D3 (72 atoms): 1,515 s on 16 vCPUs (AMD EPYC).", "r²SCAN+rVV10 first steps from several poses in the DFT code, 3 runs (72 atoms): 368 to 845 s each on 8 vCPUs (AMD EPYC, Intel Xeon).", "r²SCAN+rVV10 relaxation, 3 runs (72 atoms): 87 to 204 s each on 8 vCPUs (Intel Xeon).", "r²SCAN+rVV10 single point, 3 runs (72 atoms): 71 to 114 s each on 8 vCPUs (AMD EPYC, Intel Xeon).", "rev-vdW-DF2 and RPBE single points (72 atoms): 339 s on 8 vCPUs (Intel Xeon)."]}